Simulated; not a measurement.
{"material": "amorphous Y₀.₈Ta₀.₂O₁.₇ on 4H-SiC", "family": "amorphous insulators on GaN and silicon carbide", "design": {"channel": "4H-SiC", "host": "Y", "guest": "Ta", "share": 0.2, "nitrogen": 0}, "what": "one periodic stack of amorphous Y₀.₈Ta₀.₂O₁.₇ and 4H-SiC(0001), with two interfaces", "formula": "Ta7Y27C120H24O70Si120", "method": "Quenched from the melt with the learned potential PET-MAD, and partly relaxed in r²SCAN with the channel's inner planes held. The barriers use this stack's line-up, HSE06 edges for the channel, and dielectric-dependent PBE0 edges for the vibrating glass. The channel is two mirrored halves, whose backs are capped with hydrogen and face each other across a gap.", "check_against_measurements": {"summary": "Barriers for holes were compared with 18 photoemission values from three groups, mostly of simple oxides on GaN. A change of insulator within one group's values was 0.63 eV off, against 1.03 eV for predicting no change, but among the metal oxides alone it was hardly better than predicting no change. Barriers for electrons failed the same check (1.6 eV off, no better than no change), and oxynitrides, the interface's own dipole and the other properties are unchecked.", "properties": {"barrier for holes": {"bar": "missed, with an error in a change of 0.63 eV, where 0.5 was allowed and predicting no change gives 1.03", "least_change_taken_as_resolved": "0.65 eV"}}, "failed": {"barrier for electrons": "an error in a change of 1.63 eV, against a bar of 0.50 and 1.60 for predicting no change"}}, "known_limit": "Against 12 measured cases on GaN and SiC, ten of this method's conduction edges were within about 0.8 eV, as often high as low. MgO's was about 3 eV too low, and that of an oxide of Al and Ti 1.5 eV too high. So a change in the barrier for electrons between insulators was no better than predicting none.", "caveats": ["By our own rule, a cell is partly crystallised if its cations' strongest Bragg peak is over half a perfect crystal's. Glassy ones have 0.15 to 0.4 of it, and some lie between.", "The hybrid's gaps of these glasses can miss those of real films by about 2 eV either way. Silica's is 9.9 eV against a measured 8.9 (Afanas'ev and Stesmans, 2000), and MgO's barriers on GaN are 2.3 eV for holes and 0.1 for electrons, against a measured 1.2 and 2.8 (Supardan and colleagues, 2019)."], "quench_ps": 13.8, "partly_crystallised": false, "strongest_bragg_peak_of_the_cations": 0.429, "barriers_ev": {"electrons": 0.214, "holes": 2.487}, "r2scan_gap_at_one_k_point_ev": 2.485, "largest_force_left_ev_angstrom": 0.046, "structure_from_learned_potential": {"lattice_angstrom": [[9.228, 5.328, 0.0], [-9.228, 5.328, 0.0], [0.0, 0.0, 45.226]], "sites_fractional": [["Si", 0.9986, 0.4996, 0.6059], ["Si", 0.1622, 0.8288, 0.6058], ["Si", 0.0021, 0.0023, 0.6061], ["Si", 0.1646, 0.3372, 0.6052], ["Si", 0.3315, 0.6676, 0.6049], ["Si", 0.3332, 0.1758, 0.6071], ["Si", 0.4994, 0.5044, 0.6078], ["Si", 0.6683, 0.8357, 0.6058], ["Si", 0.4973, 0.0024, 0.6076], ["Si", 0.6672, 0.3385, 0.6079], ["Si", 0.8351, 0.6695, 0.6046], ["Si", 0.8327, 0.168, 0.6075], ["C", 0.1649, 0.6654, 0.5913], ["C", 0.3315, 0.0032, 0.5938], ["C", 0.1662, 0.1698, 0.5922], ["C", 0.3338, 0.5022, 0.5919], ["C", 0.5006, 0.8372, 0.5929], ["C", 0.5014, 0.338, 0.5932], ["C", 0.6662, 0.6688, 0.5924], ["C", 0.8342, 0.0024, 0.5927], ["C", 0.665, 0.1687, 0.594], ["C", 0.8326, 0.5008, 0.5922], ["C", 0.0005, 0.8362, 0.5914], ["C", 0.9963, 0.3329, 0.5918], ["Si", 0.166, 0.6661, 0.55], ["Si", 0.3333, 0.0009, 0.551], ["Si", 0.1667, 0.167, 0.5504], ["Si", 0.3336, 0.5002, 0.5503], ["Si", 0.5003, 0.8344, 0.5505], ["Si", 0.5004, 0.3343, 0.551], ["Si", 0.6662, 0.6667, 0.5504], ["Si", 0.8336, 0.0006, 0.5506], ["Si", 0.6662, 0.1671, 0.5511], ["Si", 0.8329, 0.4996, 0.5504], ["Si", 0.0002, 0.834, 0.55], ["Si", 0.999, 0.333, 0.5503], ["C", 0.1667, 0.5, 0.5365], ["C", 0.3333, 0.8333, 0.5365], ["C", 0.1667, 1.0, 0.5365], ["C", 0.3333, 0.3333, 0.5365], ["C", 0.5, 0.6667, 0.5365], ["C", 0.5, 0.1667, 0.5365], ["C", 0.6667, 0.5, 0.5365], ["C", 0.8333, 0.8333, 0.5365], ["C", 0.6667, 1.0, 0.5365], ["C", 0.8333, 0.3333, 0.5365], ["C", 0.0, 0.6667, 0.5365], ["C", 0.0, 0.1667, 0.5365], ["Si", 0.1667, 0.5, 0.4946], ["Si", 0.3333, 0.8333, 0.4946], ["Si", 0.1667, 1.0, 0.4946], ["Si", 0.3333, 0.3333, 0.4946], ["Si", 0.5, 0.6667, 0.4946], ["Si", 0.5, 0.1667, 0.4946], ["Si", 0.6667, 0.5, 0.4946], ["Si", 0.8333, 0.8333, 0.4946], ["Si", 0.6667, 1.0, 0.4946], ["Si", 0.8333, 0.3333, 0.4946], ["Si", 0.0, 0.6667, 0.4946], ["Si", 0.0, 0.1667, 0.4946], ["C", 0.1667, 0.6667, 0.4806], ["C", 0.3333, 0.0, 0.4806], ["C", 0.1667, 0.1667, 0.4806], ["C", 0.3333, 0.5, 0.4806], ["C", 0.5, 0.8333, 0.4806], ["C", 0.5, 0.3333, 0.4806], ["C", 0.6667, 0.6667, 0.4806], ["C", 0.8333, 0.0, 0.4806], ["C", 0.6667, 0.1667, 0.4806], ["C", 0.8333, 0.5, 0.4806], ["C", 0.0, 0.8333, 0.4806], ["C", 0.0, 0.3333, 0.4806], ["Si", 0.1667, 0.6667, 0.4389], ["Si", 0.3333, 0.0, 0.4389], ["Si", 0.1667, 0.1667, 0.4389], ["Si", 0.3333, 0.5, 0.4389], ["Si", 0.5, 0.8333, 0.4389], ["Si", 0.5, 0.3333, 0.4389], ["Si", 0.6667, 0.6667, 0.4389], ["Si", 0.8333, 0.0, 0.4389], ["Si", 0.6667, 0.1667, 0.4389], ["Si", 0.8333, 0.5, 0.4389], ["Si", 0.0, 0.8333, 0.4389], ["Si", 0.0, 0.3333, 0.4389], ["C", 1.0, 0.5, 0.4251], ["C", 0.1667, 0.8333, 0.4251], ["C", 0.0, 0.0, 0.4251], ["C", 0.1667, 0.3333, 0.4251], ["C", 0.3333, 0.6667, 0.4251], ["C", 0.3333, 0.1667, 0.4251], ["C", 0.5, 0.5, 0.4251], ["C", 0.6667, 0.8333, 0.4251], ["C", 0.5, 1.0, 0.4251], ["C", 0.6667, 0.3333, 0.4251], ["C", 0.8333, 0.6667, 0.4251], ["C", 0.8333, 0.1667, 0.4251], ["Si", 1.0, 0.5, 0.3832], ["Si", 0.1667, 0.8333, 0.3832], ["Si", 0.0, 0.0, 0.3832], ["Si", 0.1667, 0.3333, 0.3832], ["Si", 0.3333, 0.6667, 0.3832], ["Si", 0.3333, 0.1667, 0.3832], ["Si", 0.5, 0.5, 0.3832], ["Si", 0.6667, 0.8333, 0.3832], ["Si", 0.5, 1.0, 0.3832], ["Si", 0.6667, 0.3333, 0.3832], ["Si", 0.8333, 0.6667, 0.3832], ["Si", 0.8333, 0.1667, 0.3832], ["C", 0.1667, 0.6667, 0.3693], ["C", 0.3333, 0.0, 0.3693], ["C", 0.1667, 0.1667, 0.3693], ["C", 0.3333, 0.5, 0.3693], ["C", 0.5, 0.8333, 0.3693], ["C", 0.5, 0.3333, 0.3693], ["C", 0.6667, 0.6667, 0.3693], ["C", 0.8333, 0.0, 0.3693], ["C", 0.6667, 0.1667, 0.3693], ["C", 0.8333, 0.5, 0.3693], ["C", 0.0, 0.8333, 0.3693], ["C", 0.0, 0.3333, 0.3693], ["H", 0.1667, 0.6667, 0.3456], ["H", 0.3333, 0.0, 0.3456], ["H", 0.1667, 0.1667, 0.3456], ["H", 0.3333, 0.5, 0.3456], ["H", 0.5, 0.8333, 0.3456], ["H", 0.5, 0.3333, 0.3456], ["H", 0.6667, 0.6667, 0.3456], ["H", 0.8333, 0.0, 0.3456], ["H", 0.6667, 0.1667, 0.3456], ["H", 0.8333, 0.5, 0.3456], ["H", 0.0, 0.8333, 0.3456], ["H", 0.0, 0.3333, 0.3456], ["Si", 0.0031, 0.5035, 0.9986], ["Si", 0.1716, 0.8392, 0.9991], ["Si", 0.002, 0.0024, 0.9998], ["Si", 0.1691, 0.338, 0.9996], ["Si", 0.3393, 0.6727, 0.0012], ["Si", 0.3377, 0.1685, 0.0006], ["Si", 0.502, 0.501, 0.0018], ["Si", 0.6681, 0.8362, 0.0007], ["Si", 0.5008, 0.0029, 0.0005], ["Si", 0.6682, 0.3366, 0.9993], ["Si", 0.8326, 0.6698, 0.9996], ["Si", 0.8364, 0.1726, 0.9984], ["C", 0.1684, 0.6704, 0.0131], ["C", 0.3346, 0.0016, 0.0148], ["C", 0.1689, 0.1697, 0.0131], ["C", 0.3354, 0.5022, 0.0142], ["C", 0.5048, 0.8389, 0.0145], ["C", 0.5023, 0.3353, 0.0143], ["C", 0.668, 0.6697, 0.0145], ["C", 0.8353, 0.0043, 0.0128], ["C", 0.6693, 0.1698, 0.0132], ["C", 0.836, 0.504, 0.0129], ["C", 0.0019, 0.8352, 0.0131], ["C", 0.0018, 0.3369, 0.0135], ["Si", 0.1664, 0.6673, 0.0552], ["Si", 0.3332, 0.9999, 0.056], ["Si", 0.167, 0.1672, 0.0553], ["Si", 0.3333, 0.5, 0.0559], ["Si", 0.501, 0.8345, 0.056], ["Si", 0.5004, 0.3334, 0.0559], ["Si", 0.667, 0.6673, 0.056], ["Si", 0.8336, 0.0011, 0.0553], ["Si", 0.6674, 0.1673, 0.0553], ["Si", 0.834, 0.5007, 0.0551], ["Si", 0.0005, 0.8335, 0.0553], ["Si", 0.0, 0.334, 0.0553], ["C", 0.1667, 0.5, 0.0695], ["C", 0.3333, 0.8333, 0.0695], ["C", 0.1667, 1.0, 0.0695], ["C", 0.3333, 0.3333, 0.0695], ["C", 0.5, 0.6667, 0.0695], ["C", 0.5, 0.1667, 0.0695], ["C", 0.6667, 0.5, 0.0695], ["C", 0.8333, 0.8333, 0.0695], ["C", 0.6667, 1.0, 0.0695], ["C", 0.8333, 0.3333, 0.0695], ["C", 0.0, 0.6667, 0.0695], ["C", 0.0, 0.1667, 0.0695], ["Si", 0.1667, 0.5, 0.1113], ["Si", 0.3333, 0.8333, 0.1113], ["Si", 0.1667, 1.0, 0.1113], ["Si", 0.3333, 0.3333, 0.1113], ["Si", 0.5, 0.6667, 0.1113], ["Si", 0.5, 0.1667, 0.1113], ["Si", 0.6667, 0.5, 0.1113], ["Si", 0.8333, 0.8333, 0.1113], ["Si", 0.6667, 1.0, 0.1113], ["Si", 0.8333, 0.3333, 0.1113], ["Si", 0.0, 0.6667, 0.1113], ["Si", 0.0, 0.1667, 0.1113], ["C", 0.1667, 0.6667, 0.1253], ["C", 0.3333, 0.0, 0.1253], ["C", 0.1667, 0.1667, 0.1253], ["C", 0.3333, 0.5, 0.1253], ["C", 0.5, 0.8333, 0.1253], ["C", 0.5, 0.3333, 0.1253], ["C", 0.6667, 0.6667, 0.1253], ["C", 0.8333, 0.0, 0.1253], ["C", 0.6667, 0.1667, 0.1253], ["C", 0.8333, 0.5, 0.1253], ["C", 0.0, 0.8333, 0.1253], ["C", 0.0, 0.3333, 0.1253], ["Si", 0.1667, 0.6667, 0.167], ["Si", 0.3333, 0.0, 0.167], ["Si", 0.1667, 0.1667, 0.167], ["Si", 0.3333, 0.5, 0.167], ["Si", 0.5, 0.8333, 0.167], ["Si", 0.5, 0.3333, 0.167], ["Si", 0.6667, 0.6667, 0.167], ["Si", 0.8333, 0.0, 0.167], ["Si", 0.6667, 0.1667, 0.167], ["Si", 0.8333, 0.5, 0.167], ["Si", 0.0, 0.8333, 0.167], ["Si", 0.0, 0.3333, 0.167], ["C", 1.0, 0.5, 0.1808], ["C", 0.1667, 0.8333, 0.1808], ["C", 0.0, 0.0, 0.1808], ["C", 0.1667, 0.3333, 0.1808], ["C", 0.3333, 0.6667, 0.1808], ["C", 0.3333, 0.1667, 0.1808], ["C", 0.5, 0.5, 0.1808], ["C", 0.6667, 0.8333, 0.1808], ["C", 0.5, 1.0, 0.1808], ["C", 0.6667, 0.3333, 0.1808], ["C", 0.8333, 0.6667, 0.1808], ["C", 0.8333, 0.1667, 0.1808], ["Si", 1.0, 0.5, 0.2227], ["Si", 0.1667, 0.8333, 0.2227], ["Si", 0.0, 0.0, 0.2227], ["Si", 0.1667, 0.3333, 0.2227], ["Si", 0.3333, 0.6667, 0.2227], ["Si", 0.3333, 0.1667, 0.2227], ["Si", 0.5, 0.5, 0.2227], ["Si", 0.6667, 0.8333, 0.2227], ["Si", 0.5, 1.0, 0.2227], ["Si", 0.6667, 0.3333, 0.2227], ["Si", 0.8333, 0.6667, 0.2227], ["Si", 0.8333, 0.1667, 0.2227], ["C", 0.1667, 0.6667, 0.2366], ["C", 0.3333, 0.0, 0.2366], ["C", 0.1667, 0.1667, 0.2366], ["C", 0.3333, 0.5, 0.2366], ["C", 0.5, 0.8333, 0.2366], ["C", 0.5, 0.3333, 0.2366], ["C", 0.6667, 0.6667, 0.2366], ["C", 0.8333, 0.0, 0.2366], ["C", 0.6667, 0.1667, 0.2366], ["C", 0.8333, 0.5, 0.2366], ["C", 0.0, 0.8333, 0.2366], ["C", 0.0, 0.3333, 0.2366], ["H", 0.1667, 0.6667, 0.2603], ["H", 0.3333, 0.0, 0.2603], ["H", 0.1667, 0.1667, 0.2603], ["H", 0.3333, 0.5, 0.2603], ["H", 0.5, 0.8333, 0.2603], ["H", 0.5, 0.3333, 0.2603], ["H", 0.6667, 0.6667, 0.2603], ["H", 0.8333, 0.0, 0.2603], ["H", 0.6667, 0.1667, 0.2603], ["H", 0.8333, 0.5, 0.2603], ["H", 0.0, 0.8333, 0.2603], ["H", 0.0, 0.3333, 0.2603], ["Y", 0.2611, 0.9608, 0.8028], ["O", 0.8449, 0.6757, 0.6406], ["O", 0.9161, 0.3498, 0.8396], ["O", 0.154, 0.8147, 0.6413], ["O", 0.6362, 0.1103, 0.8506], ["Y", 0.1759, 0.5174, 0.6726], ["O", 0.5248, 0.1329, 0.9088], ["O", 0.0068, 0.4997, 0.9618], ["O", 0.0544, 0.2109, 0.8529], ["O", 0.2475, 0.1424, 0.8231], ["Y", 0.0535, 0.1288, 0.8034], ["O", 0.6469, 0.5458, 0.7816], ["O", 0.7185, 0.3658, 0.709], ["O", 0.5168, 0.5066, 0.965], ["Y", 0.0975, 0.9977, 0.7391], ["O", 0.7618, 0.686, 0.909], ["O", 0.6119, 0.9902, 0.7049], ["O", 0.0255, 0.1565, 0.7558], ["O", 0.1263, 0.7178, 0.817], ["O", 0.4502, 0.1652, 0.6974], ["O", 0.8095, 0.6285, 0.8423], ["O", 0.8751, 0.6321, 0.7472], ["Y", 0.217, 0.5387, 0.9347], ["O", 0.3524, 0.6806, 0.9661], ["O", 0.224, 0.3392, 0.6969], ["O", 0.1676, 0.3449, 0.9633], ["Y", 0.8304, 0.823, 0.6707], ["Y", 0.1536, 0.0762, 0.8699], ["Y", 0.7945, 0.0406, 0.7359], ["Y", 0.82, 0.3445, 0.9332], ["O", 0.1643, 0.8893, 0.7079], ["Y", 0.0117, 0.1631, 0.932], ["O", 0.4845, 0.0007, 0.9645], ["Y", 0.6793, 0.185, 0.6781], ["O", 0.0349, 0.5619, 0.7023], ["O", 0.1701, 0.3536, 0.9027], ["Ta", 0.7466, 0.2374, 0.8057], ["O", 0.1566, 0.343, 0.6409], ["Ta", 0.682, 0.6136, 0.7403], ["O", 0.8316, 0.1645, 0.644], ["Ta", 0.3603, 0.0268, 0.9368], ["O", 0.4904, 0.999, 0.6454], ["O", 0.4681, 0.4532, 0.8472], ["Ta", 0.6249, 0.6626, 0.9397], ["O", 0.3506, 0.1605, 0.9649], ["Y", 0.1707, 0.7245, 0.8675], ["O", 0.8205, 0.6792, 0.9632], ["Y", 0.2839, 0.9961, 0.6681], ["Y", 0.1143, 0.502, 0.8051], ["O", 0.6747, 0.3469, 0.6447], ["O", 0.2317, 0.377, 0.7956], ["O", 0.8467, 0.1849, 0.9616], ["O", 0.0309, 0.8077, 0.8829], ["Ta", 0.0454, 0.3707, 0.8731], ["Y", 0.4525, 0.6186, 0.866], ["O", 0.3089, 0.1866, 0.7582], ["Y", 0.8551, 0.5315, 0.6738], ["O", 0.9973, 0.4965, 0.6422], ["O", 0.0454, 0.5247, 0.8992], ["Ta", 0.8418, 0.7743, 0.8674], ["Y", 0.244, 0.3721, 0.7456], ["O", 0.3388, 0.6846, 0.7022], ["O", 0.2132, 0.0538, 0.9161], ["O", 0.3444, 0.9329, 0.7607], ["O", 0.8188, 0.1035, 0.8095], ["O", 0.6724, 0.8362, 0.6429], ["O", 0.7112, 0.798, 0.7445], ["O", 0.8919, 0.2389, 0.7055], ["Y", 0.8123, 0.0488, 0.8592], ["O", 0.3079, 0.9859, 0.8551], ["O", 0.0024, 0.0019, 0.6428], ["O", 0.0478, 0.9079, 0.7841], ["O", 0.936, 0.9849, 0.8987], ["O", 0.6729, 0.3395, 0.9636], ["O", 0.3316, 0.1895, 0.6435], ["O", 0.9364, 0.9904, 0.7045], ["O", 0.5566, 0.2137, 0.8019], ["Y", 0.4385, 0.3573, 0.8067], ["O", 0.4691, 0.6258, 0.915], ["Y", 0.4922, 0.1533, 0.7444], ["O", 0.8777, 0.4331, 0.7907], ["O", 0.9457, 0.9371, 0.8409], ["Y", 0.4547, 0.3748, 0.6819], ["O", 0.3312, 0.6707, 0.641], ["O", 0.1801, 0.858, 0.9622], ["O", 0.2087, 0.5375, 0.8525], ["Ta", 0.4688, 0.0034, 0.8743], ["Y", 0.8973, 0.4118, 0.7383], ["O", 0.3175, 0.8664, 0.9082], ["Y", 0.214, 0.7351, 0.7311], ["O", 0.8777, 0.2245, 0.8979], ["Y", 0.5004, 0.8216, 0.6716], ["O", 0.9981, 0.0, 0.9635], ["O", 0.4828, 0.4694, 0.7305], ["O", 0.7266, 0.188, 0.763], ["O", 0.4249, 0.8178, 0.8623], ["O", 0.1401, 0.5246, 0.7568], ["Y", 0.0155, 0.1791, 0.6737], ["O", 0.7193, 0.6223, 0.6964], ["Y", 0.0002, 0.8413, 0.9316], ["Y", 0.8921, 0.6638, 0.7963], ["O", 0.4984, 0.509, 0.6437], ["O", 0.6659, 0.8236, 0.9633], ["O", 0.679, 0.8063, 0.8642]]}, "structure_after_r2scan": {"lattice_angstrom": [[9.228, 5.328, 0.0], [-9.228, 5.328, 0.0], [0.0, 0.0, 45.226]], "sites_fractional": [["Si", 0.9984, 0.4974, 0.6055], ["Si", 0.1612, 0.8262, 0.6055], ["Si", 0.0013, 0.9997, 0.6057], ["Si", 0.1639, 0.3344, 0.6051], ["Si", 0.3305, 0.6646, 0.6046], ["Si", 0.3321, 0.1719, 0.6069], ["Si", 0.4984, 0.5011, 0.6078], ["Si", 0.6685, 0.8328, 0.6057], ["Si", 0.4967, 0.9989, 0.6074], ["Si", 0.666, 0.3348, 0.6077], ["Si", 0.8344, 0.6663, 0.6044], ["Si", 0.8323, 0.1655, 0.6072], ["C", 0.1647, 0.6635, 0.5911], ["C", 0.3311, 0.0005, 0.5937], ["C", 0.1659, 0.1676, 0.5921], ["C", 0.3331, 0.4996, 0.5919], ["C", 0.5004, 0.8343, 0.593], ["C", 0.5004, 0.3351, 0.5933], ["C", 0.6656, 0.6658, 0.5923], ["C", 0.8336, 0.0001, 0.5925], ["C", 0.6644, 0.1659, 0.5939], ["C", 0.8318, 0.498, 0.5921], ["C", 0.9995, 0.8336, 0.5913], ["C", 0.9962, 0.3309, 0.5917], ["Si", 0.1659, 0.6656, 0.5499], ["Si", 0.3332, 0.0004, 0.551], ["Si", 0.1666, 0.1667, 0.5504], ["Si", 0.3334, 0.4996, 0.5503], ["Si", 0.5003, 0.8339, 0.5506], ["Si", 0.5002, 0.3338, 0.551], ["Si", 0.666, 0.6661, 0.5505], ["Si", 0.8335, 0.0001, 0.5505], ["Si", 0.6661, 0.1666, 0.5511], ["Si", 0.8328, 0.4991, 0.5504], ["Si", 1.0, 0.8336, 0.55], ["Si", 0.9989, 0.3326, 0.5503], ["C", 0.1667, 0.5, 0.5365], ["C", 0.3333, 0.8333, 0.5365], ["C", 0.1667, 1.0, 0.5365], ["C", 0.3333, 0.3333, 0.5365], ["C", 0.5, 0.6667, 0.5365], ["C", 0.5, 0.1667, 0.5365], ["C", 0.6667, 0.5, 0.5365], ["C", 0.8333, 0.8333, 0.5365], ["C", 0.6667, 1.0, 0.5365], ["C", 0.8333, 0.3333, 0.5365], ["C", 0.0, 0.6667, 0.5365], ["C", 0.0, 0.1667, 0.5365], ["Si", 0.1667, 0.5, 0.4946], ["Si", 0.3333, 0.8333, 0.4946], ["Si", 0.1667, 1.0, 0.4946], ["Si", 0.3333, 0.3333, 0.4946], ["Si", 0.5, 0.6667, 0.4946], ["Si", 0.5, 0.1667, 0.4946], ["Si", 0.6667, 0.5, 0.4946], ["Si", 0.8333, 0.8333, 0.4946], ["Si", 0.6667, 1.0, 0.4946], ["Si", 0.8333, 0.3333, 0.4946], ["Si", 0.0, 0.6667, 0.4946], ["Si", 0.0, 0.1667, 0.4946], ["C", 0.1667, 0.6667, 0.4806], ["C", 0.3333, 0.0, 0.4806], ["C", 0.1667, 0.1667, 0.4806], ["C", 0.3333, 0.5, 0.4806], ["C", 0.5, 0.8333, 0.4806], ["C", 0.5, 0.3333, 0.4806], ["C", 0.6667, 0.6667, 0.4806], ["C", 0.8333, 0.0, 0.4806], ["C", 0.6667, 0.1667, 0.4806], ["C", 0.8333, 0.5, 0.4806], ["C", 0.0, 0.8333, 0.4806], ["C", 0.0, 0.3333, 0.4806], ["Si", 0.1667, 0.6667, 0.4389], ["Si", 0.3333, 0.0, 0.4389], ["Si", 0.1667, 0.1667, 0.4389], ["Si", 0.3333, 0.5, 0.4389], ["Si", 0.5, 0.8333, 0.4389], ["Si", 0.5, 0.3333, 0.4389], ["Si", 0.6667, 0.6667, 0.4389], ["Si", 0.8333, 0.0, 0.4389], ["Si", 0.6667, 0.1667, 0.4389], ["Si", 0.8333, 0.5, 0.4389], ["Si", 0.0, 0.8333, 0.4389], ["Si", 0.0, 0.3333, 0.4389], ["C", 1.0, 0.5, 0.4251], ["C", 0.1667, 0.8333, 0.4251], ["C", 0.0, 0.0, 0.4251], ["C", 0.1667, 0.3333, 0.4251], ["C", 0.3333, 0.6667, 0.4251], ["C", 0.3333, 0.1667, 0.4251], ["C", 0.5, 0.5, 0.4251], ["C", 0.6667, 0.8333, 0.4251], ["C", 0.5, 1.0, 0.4251], ["C", 0.6667, 0.3333, 0.4251], ["C", 0.8333, 0.6667, 0.4251], ["C", 0.8333, 0.1667, 0.4251], ["Si", 1.0, 0.5, 0.3832], ["Si", 0.1667, 0.8333, 0.3832], ["Si", 0.0, 0.0, 0.3832], ["Si", 0.1667, 0.3333, 0.3832], ["Si", 0.3333, 0.6667, 0.3832], ["Si", 0.3333, 0.1667, 0.3832], ["Si", 0.5, 0.5, 0.3832], ["Si", 0.6667, 0.8333, 0.3832], ["Si", 0.5, 1.0, 0.3832], ["Si", 0.6667, 0.3333, 0.3832], ["Si", 0.8333, 0.6667, 0.3832], ["Si", 0.8333, 0.1667, 0.3832], ["C", 0.1667, 0.6667, 0.3693], ["C", 0.3333, 0.0, 0.3693], ["C", 0.1667, 0.1667, 0.3693], ["C", 0.3333, 0.5, 0.3693], ["C", 0.5, 0.8333, 0.3693], ["C", 0.5, 0.3333, 0.3693], ["C", 0.6667, 0.6667, 0.3693], ["C", 0.8333, 0.0, 0.3693], ["C", 0.6667, 0.1667, 0.3693], ["C", 0.8333, 0.5, 0.3693], ["C", 0.0, 0.8333, 0.3693], ["C", 0.0, 0.3333, 0.3693], ["H", 0.1667, 0.6667, 0.3456], ["H", 0.3333, 0.0, 0.3456], ["H", 0.1667, 0.1667, 0.3456], ["H", 0.3333, 0.5, 0.3456], ["H", 0.5, 0.8333, 0.3456], ["H", 0.5, 0.3333, 0.3456], ["H", 0.6667, 0.6667, 0.3456], ["H", 0.8333, 0.0, 0.3456], ["H", 0.6667, 0.1667, 0.3456], ["H", 0.8333, 0.5, 0.3456], ["H", 0.0, 0.8333, 0.3456], ["H", 0.0, 0.3333, 0.3456], ["Si", 0.0017, 0.5005, 0.9986], ["Si", 0.1696, 0.836, 0.9994], ["Si", 0.0005, 0.9989, 0.9998], ["Si", 0.1675, 0.3346, 0.9996], ["Si", 0.3372, 0.6697, 0.0009], ["Si", 0.3362, 0.1658, 0.0003], ["Si", 0.5003, 0.4977, 0.0019], ["Si", 0.6661, 0.8329, 0.0004], ["Si", 0.4992, 0.0, 0.0004], ["Si", 0.6671, 0.3338, 0.999], ["Si", 0.8309, 0.6667, 0.9997], ["Si", 0.8353, 0.1691, 0.9985], ["C", 0.1672, 0.6678, 0.013], ["C", 0.3334, 0.9994, 0.0147], ["C", 0.1678, 0.1669, 0.0129], ["C", 0.334, 0.4996, 0.014], ["C", 0.503, 0.836, 0.0142], ["C", 0.5012, 0.3325, 0.0141], ["C", 0.6663, 0.6671, 0.0145], ["C", 0.8338, 0.0009, 0.0127], ["C", 0.6681, 0.1671, 0.0129], ["C", 0.8348, 0.5014, 0.0128], ["C", 0.0004, 0.8325, 0.0131], ["C", 0.0007, 0.3342, 0.0134], ["Si", 0.1662, 0.6667, 0.0552], ["Si", 0.333, 0.9995, 0.0559], ["Si", 0.1668, 0.1667, 0.0552], ["Si", 0.333, 0.4995, 0.0557], ["Si", 0.5008, 0.834, 0.0558], ["Si", 0.5002, 0.3328, 0.0558], ["Si", 0.6666, 0.6668, 0.056], ["Si", 0.8331, 0.0003, 0.0552], ["Si", 0.6671, 0.1667, 0.0551], ["Si", 0.8338, 0.5002, 0.0551], ["Si", 0.0002, 0.8329, 0.0553], ["Si", 0.9998, 0.3335, 0.0552], ["C", 0.1667, 0.5, 0.0695], ["C", 0.3333, 0.8333, 0.0695], ["C", 0.1667, 1.0, 0.0695], ["C", 0.3333, 0.3333, 0.0695], ["C", 0.5, 0.6667, 0.0695], ["C", 0.5, 0.1667, 0.0695], ["C", 0.6667, 0.5, 0.0695], ["C", 0.8333, 0.8333, 0.0695], ["C", 0.6667, 1.0, 0.0695], ["C", 0.8333, 0.3333, 0.0695], ["C", 0.0, 0.6667, 0.0695], ["C", 0.0, 0.1667, 0.0695], ["Si", 0.1667, 0.5, 0.1113], ["Si", 0.3333, 0.8333, 0.1113], ["Si", 0.1667, 1.0, 0.1113], ["Si", 0.3333, 0.3333, 0.1113], ["Si", 0.5, 0.6667, 0.1113], ["Si", 0.5, 0.1667, 0.1113], ["Si", 0.6667, 0.5, 0.1113], ["Si", 0.8333, 0.8333, 0.1113], ["Si", 0.6667, 1.0, 0.1113], ["Si", 0.8333, 0.3333, 0.1113], ["Si", 0.0, 0.6667, 0.1113], ["Si", 0.0, 0.1667, 0.1113], ["C", 0.1667, 0.6667, 0.1253], ["C", 0.3333, 0.0, 0.1253], ["C", 0.1667, 0.1667, 0.1253], ["C", 0.3333, 0.5, 0.1253], ["C", 0.5, 0.8333, 0.1253], ["C", 0.5, 0.3333, 0.1253], ["C", 0.6667, 0.6667, 0.1253], ["C", 0.8333, 0.0, 0.1253], ["C", 0.6667, 0.1667, 0.1253], ["C", 0.8333, 0.5, 0.1253], ["C", 0.0, 0.8333, 0.1253], ["C", 0.0, 0.3333, 0.1253], ["Si", 0.1667, 0.6667, 0.167], ["Si", 0.3333, 0.0, 0.167], ["Si", 0.1667, 0.1667, 0.167], ["Si", 0.3333, 0.5, 0.167], ["Si", 0.5, 0.8333, 0.167], ["Si", 0.5, 0.3333, 0.167], ["Si", 0.6667, 0.6667, 0.167], ["Si", 0.8333, 0.0, 0.167], ["Si", 0.6667, 0.1667, 0.167], ["Si", 0.8333, 0.5, 0.167], ["Si", 0.0, 0.8333, 0.167], ["Si", 0.0, 0.3333, 0.167], ["C", 1.0, 0.5, 0.1808], ["C", 0.1667, 0.8333, 0.1808], ["C", 0.0, 0.0, 0.1808], ["C", 0.1667, 0.3333, 0.1808], ["C", 0.3333, 0.6667, 0.1808], ["C", 0.3333, 0.1667, 0.1808], ["C", 0.5, 0.5, 0.1808], ["C", 0.6667, 0.8333, 0.1808], ["C", 0.5, 1.0, 0.1808], ["C", 0.6667, 0.3333, 0.1808], ["C", 0.8333, 0.6667, 0.1808], ["C", 0.8333, 0.1667, 0.1808], ["Si", 1.0, 0.5, 0.2227], ["Si", 0.1667, 0.8333, 0.2227], ["Si", 0.0, 0.0, 0.2227], ["Si", 0.1667, 0.3333, 0.2227], ["Si", 0.3333, 0.6667, 0.2227], ["Si", 0.3333, 0.1667, 0.2227], ["Si", 0.5, 0.5, 0.2227], ["Si", 0.6667, 0.8333, 0.2227], ["Si", 0.5, 1.0, 0.2227], ["Si", 0.6667, 0.3333, 0.2227], ["Si", 0.8333, 0.6667, 0.2227], ["Si", 0.8333, 0.1667, 0.2227], ["C", 0.1667, 0.6667, 0.2366], ["C", 0.3333, 0.0, 0.2366], ["C", 0.1667, 0.1667, 0.2366], ["C", 0.3333, 0.5, 0.2366], ["C", 0.5, 0.8333, 0.2366], ["C", 0.5, 0.3333, 0.2366], ["C", 0.6667, 0.6667, 0.2366], ["C", 0.8333, 0.0, 0.2366], ["C", 0.6667, 0.1667, 0.2366], ["C", 0.8333, 0.5, 0.2366], ["C", 0.0, 0.8333, 0.2366], ["C", 0.0, 0.3333, 0.2366], ["H", 0.1667, 0.6667, 0.2603], ["H", 0.3333, 0.0, 0.2603], ["H", 0.1667, 0.1667, 0.2603], ["H", 0.3333, 0.5, 0.2603], ["H", 0.5, 0.8333, 0.2603], ["H", 0.5, 0.3333, 0.2603], ["H", 0.6667, 0.6667, 0.2603], ["H", 0.8333, 0.0, 0.2603], ["H", 0.6667, 0.1667, 0.2603], ["H", 0.8333, 0.5, 0.2603], ["H", 0.0, 0.8333, 0.2603], ["H", 0.0, 0.3333, 0.2603], ["Y", 0.255, 0.9452, 0.8025], ["O", 0.8426, 0.6686, 0.6404], ["O", 0.9058, 0.3323, 0.8394], ["O", 0.1515, 0.8106, 0.6409], ["O", 0.6249, 0.0867, 0.8504], ["Y", 0.1731, 0.5122, 0.6719], ["O", 0.5128, 0.1192, 0.9083], ["O", 0.0049, 0.4951, 0.9616], ["O", 0.0458, 0.1948, 0.8526], ["O", 0.2408, 0.127, 0.8225], ["Y", 0.0469, 0.1139, 0.8034], ["O", 0.642, 0.5261, 0.7807], ["O", 0.7119, 0.3541, 0.7092], ["O", 0.5128, 0.4995, 0.965], ["Y", 0.1003, 0.9941, 0.7387], ["O", 0.7559, 0.6726, 0.9087], ["O", 0.6129, 0.9797, 0.7043], ["O", 0.0234, 0.1477, 0.7558], ["O", 0.1198, 0.7032, 0.8164], ["O", 0.4451, 0.1534, 0.6978], ["O", 0.8038, 0.6099, 0.8422], ["O", 0.8738, 0.616, 0.7474], ["Y", 0.2133, 0.53, 0.9351], ["O", 0.3478, 0.6752, 0.9656], ["O", 0.221, 0.3281, 0.6969], ["O", 0.1647, 0.3385, 0.9631], ["Y", 0.8348, 0.8187, 0.6703], ["Y", 0.1447, 0.0586, 0.8698], ["Y", 0.7924, 0.0294, 0.7357], ["Y", 0.8184, 0.3359, 0.9336], ["O", 0.1503, 0.8764, 0.7065], ["Y", 0.0095, 0.1539, 0.9322], ["O", 0.4822, 0.9956, 0.9643], ["Y", 0.6763, 0.1751, 0.6778], ["O", 0.0276, 0.5483, 0.702], ["O", 0.1658, 0.3431, 0.9022], ["Ta", 0.7411, 0.2214, 0.8058], ["O", 0.1554, 0.3382, 0.6409], ["Ta", 0.682, 0.6024, 0.7399], ["O", 0.8308, 0.1613, 0.6437], ["Ta", 0.3534, 0.0176, 0.9372], ["O", 0.4898, 0.9931, 0.6453], ["O", 0.461, 0.4394, 0.8468], ["Ta", 0.6224, 0.6552, 0.9401], ["O", 0.3472, 0.1557, 0.9644], ["Y", 0.1621, 0.7091, 0.8675], ["O", 0.817, 0.6742, 0.9632], ["Y", 0.2809, 0.9874, 0.6679], ["Y", 0.108, 0.4871, 0.8047], ["O", 0.6718, 0.3396, 0.6447], ["O", 0.2265, 0.3638, 0.7955], ["O", 0.8459, 0.179, 0.9616], ["O", 0.0246, 0.796, 0.8827], ["Ta", 0.0376, 0.3553, 0.8731], ["Y", 0.4426, 0.6007, 0.8668], ["O", 0.3106, 0.1854, 0.7574], ["Y", 0.8499, 0.5216, 0.6732], ["O", 0.9968, 0.493, 0.6418], ["O", 0.0374, 0.5107, 0.8987], ["Ta", 0.8329, 0.755, 0.8672], ["Y", 0.2426, 0.3635, 0.7455], ["O", 0.3311, 0.6846, 0.7014], ["O", 0.2056, 0.0443, 0.916], ["O", 0.3343, 0.9254, 0.7594], ["O", 0.813, 0.0883, 0.8093], ["O", 0.6748, 0.832, 0.6428], ["O", 0.7141, 0.7869, 0.7456], ["O", 0.8869, 0.2286, 0.7053], ["Y", 0.8049, 0.0316, 0.8596], ["O", 0.3003, 0.9688, 0.8544], ["O", 0.002, 0.9983, 0.6425], ["O", 0.0442, 0.8959, 0.7832], ["O", 0.9289, 0.9733, 0.8986], ["O", 0.6724, 0.3355, 0.9633], ["O", 0.3301, 0.1818, 0.6435], ["O", 0.9365, 0.9855, 0.7044], ["O", 0.5507, 0.1976, 0.8017], ["Y", 0.4315, 0.3409, 0.8067], ["O", 0.4657, 0.6164, 0.9153], ["Y", 0.4919, 0.1464, 0.7444], ["O", 0.8722, 0.4168, 0.7903], ["O", 0.9378, 0.9188, 0.8407], ["Y", 0.4496, 0.363, 0.681], ["O", 0.3293, 0.6657, 0.6408], ["O", 0.1763, 0.852, 0.9622], ["O", 0.1992, 0.5218, 0.8518], ["Ta", 0.4584, 0.9855, 0.8747], ["Y", 0.8925, 0.3975, 0.7381], ["O", 0.3064, 0.8545, 0.9083], ["Y", 0.2005, 0.7236, 0.7306], ["O", 0.8714, 0.2107, 0.8977], ["Y", 0.4995, 0.8134, 0.671], ["O", 0.9958, 0.993, 0.9634], ["O", 0.4826, 0.4675, 0.7287], ["O", 0.7207, 0.1729, 0.7628], ["O", 0.4128, 0.7973, 0.8636], ["O", 0.136, 0.5133, 0.7565], ["Y", 0.0129, 0.1728, 0.6732], ["O", 0.7267, 0.6192, 0.6965], ["Y", 0.9949, 0.8324, 0.9317], ["Y", 0.887, 0.6493, 0.7961], ["O", 0.4959, 0.5037, 0.6438], ["O", 0.6619, 0.8178, 0.9628], ["O", 0.6711, 0.7884, 0.8632]]}, "definitions": "The barrier for holes is the channel's valence edge less the insulator's, and that for electrons is the insulator's conduction edge less the channel's. By our own rule, the glass's valence edge passes over one filled level for every 20 anions, which in oxides usually puts it 0.2 to 0.7 eV under the highest, and with nitrogen can put it further. Its conduction edge passes over up to as many empty levels that are spread over fewer than ten atoms.", "run_times": ["r²SCAN and HSE06 on the channel's crystal (8 atoms): 8 s on 16 vCPUs (Intel Xeon).", "melt, quench and vibrations of the glass with PET-MAD, 6 runs (97 atoms): 1,615 to 3,636 s each on 4 vCPUs (AMD EPYC).", "r²SCAN relaxation of the glass in the DFT code, 6 runs (97 atoms): 122 to 611 s each on 16 vCPUs (AMD EPYC, Intel Xeon).", "levels of the glass in the DFT code, once with HSE06 and twice with dielectric-dependent PBE0, 6 runs (97 atoms): 213 to 469 s each on 16 vCPUs (AMD EPYC, Intel Xeon).", "melt and quench of the insulator on the channel with PET-MAD, 10 runs (272 atoms): 866 to 3,555 s each on 16 vCPUs (AMD EPYC).", "r²SCAN relaxation of the stack in the DFT code, 10 runs (368 atoms): 270 to 540 s each on 16 vCPUs (Intel Xeon)."]}